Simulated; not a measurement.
{"series": "Core levels after adsorption of compounds of Mo on fluorinated monoclinic HfO₂(-111), with 18.3 F per nm²", "what_changes": "the ligands", "about": "These values are gathered from the members' own records, and the series may have further members that aren't given here. A pair of members is compared in the methods that have both. The methods disagree on it if two put it in opposite orders, each by more than any stated margin, and it's otherwise too close to tell if one is within that margin. Signs are counted likewise. A percentage is null where the mean size is within the margin. Agreement between methods doesn't show that they're right.", "quantities": [{"quantity": "Mo 3d5/2 binding energy from the clean face's vacuum level, in eV", "methods_and_checks": ["Plane-wave PAW DFT in VASP 6.6.1, as the difference of total energies with and without a core hole, corrected on a surface for the hole's periodic images. Each functional takes the same structure, which r²SCAN+rVV10 in our DFT code relaxed, mostly from a learned potential's proposal. Each element's binding energies are tied to one measured line, so the functionals' agreement on their size shows little, and it's their changes between members that test them. The runs have a frozen core, and on our test molecules r²SCAN's 2p shifts of Al, Si, P and S were on average 6 to 7% larger than all-electron PySCF's, by up to 0.6 eV, and some metals' were off by as large a share or more. A small shift whose initial- and final-state parts nearly cancel can be off by a larger one. A member with unlike atoms of an element gives the sort that its note names. Unless the quantity names an element, that atom can be of another element from one member to the next, as the one that binds comes first. Outside metals each face has its own zero, its vacuum level, so a change of binding energy between faces includes that of their potentials, and spectra wouldn't show it as it stands. Members can differ in their site and coverage, and their own records have the known errors."], "members": [{"member": "MoO2Cl2", "note": "3d5/2 of Mo in MoO2Cl2, bonded to 2 O and 2 Cl, and to F of the surface; its own record has a doubt; its sort is unchecked against measurements. Its energy was slow to settle, probably as electrons drifted into a level that the hole pulls down, so every functional's value may include some or all of that transfer.", "HSE06": 240.6, "PBEsol": 239.24}, {"member": "MoOCl4", "note": "3d5/2 of Mo in MoOCl4, bonded to O and 4 Cl, and to F of the surface; its own record has a doubt; its sort is unchecked against measurements", "r²SCAN": 239.12, "HSE06": 239.86, "PBEsol": 238.5}, {"member": "MoF6", "note": "3d5/2 of Mo in MoF6, bonded to 6 F; its own record has a doubt; its sort is unchecked against measurements. Its energy was slow to settle, probably as electrons drifted into a level that the hole pulls down, so every functional's value may include some or all of that transfer.", "PBEsol": 241.75}, {"member": "Mo(CO)6", "note": "", "r²SCAN": 234.75, "HSE06": 234.77, "PBEsol": 234.63}]}, {"quantity": "shift of the named atom's line from the free molecule's, in eV", "methods_and_checks": ["Plane-wave PAW DFT in VASP 6.6.1, as the difference of total energies with and without a core hole, corrected on a surface for the hole's periodic images. Each functional takes the same structure, which r²SCAN+rVV10 in our DFT code relaxed, mostly from a learned potential's proposal. Each element's binding energies are tied to one measured line, so the functionals' agreement on their size shows little, and it's their changes between members that test them. The runs have a frozen core, and on our test molecules r²SCAN's 2p shifts of Al, Si, P and S were on average 6 to 7% larger than all-electron PySCF's, by up to 0.6 eV, and some metals' were off by as large a share or more. A small shift whose initial- and final-state parts nearly cancel can be off by a larger one. A member with unlike atoms of an element gives the sort that its note names. Unless the quantity names an element, that atom can be of another element from one member to the next, as the one that binds comes first. Outside metals each face has its own zero, its vacuum level, so a change of binding energy between faces includes that of their potentials, and spectra wouldn't show it as it stands. Members can differ in their site and coverage, and their own records have the known errors."], "members": [{"member": "MoO2Cl2", "note": "3d5/2 of Mo in MoO2Cl2, bonded to 2 O and 2 Cl, and to F of the surface; counted from free MoO2Cl2's Mo bonded to 2 O and 2 Cl; its own record has a doubt; its sort is unchecked against measurements. Its energy was slow to settle, probably as electrons drifted into a level that the hole pulls down, so every functional's value may include some or all of that transfer.", "HSE06": 0.32, "PBEsol": 0.09}, {"member": "MoOCl4", "note": "3d5/2 of Mo in MoOCl4, bonded to O and 4 Cl, and to F of the surface; counted from free MoOCl4's Mo bonded to O and 4 Cl; its own record has a doubt; its sort is unchecked against measurements", "r²SCAN": -0.96, "HSE06": -0.92, "PBEsol": -1.03}, {"member": "MoF6", "note": "3d5/2 of Mo in MoF6, bonded to 6 F; counted from free MoF6's Mo bonded to 6 F; its own record has a doubt; its sort is unchecked against measurements. Its energy was slow to settle, probably as electrons drifted into a level that the hole pulls down, so every functional's value may include some or all of that transfer.", "PBEsol": -1.17}, {"member": "Mo(CO)6", "note": "", "r²SCAN": -0.1, "HSE06": -0.08, "PBEsol": -0.16}]}, {"quantity": "O 1s binding energy from the clean face's vacuum level, in eV", "methods_and_checks": ["Plane-wave PAW DFT in VASP 6.6.1, as the difference of total energies with and without a core hole, corrected on a surface for the hole's periodic images. Each functional takes the same structure, which r²SCAN+rVV10 in our DFT code relaxed, mostly from a learned potential's proposal. Each element's binding energies are tied to one measured line, so the functionals' agreement on their size shows little, and it's their changes between members that test them. The runs have a frozen core, and on our test molecules r²SCAN's 2p shifts of Al, Si, P and S were on average 6 to 7% larger than all-electron PySCF's, by up to 0.6 eV, and some metals' were off by as large a share or more. A small shift whose initial- and final-state parts nearly cancel can be off by a larger one. A member with unlike atoms of an element gives the sort that its note names. Unless the quantity names an element, that atom can be of another element from one member to the next, as the one that binds comes first. Outside metals each face has its own zero, its vacuum level, so a change of binding energy between faces includes that of their potentials, and spectra wouldn't show it as it stands. Members can differ in their site and coverage, and their own records have the known errors."], "members": [{"member": "MoO2Cl2", "note": "1s of O in MoO2Cl2, bonded to Mo, and to Hf of the surface; its sort is unchecked against measurements", "r²SCAN": 538.19, "HSE06": 538.23, "PBEsol": 538.19}, {"member": "MoOCl4", "note": "1s of O in MoOCl4, bonded to Mo; its sort is unchecked against measurements", "r²SCAN": 538.0, "HSE06": 538.16, "PBEsol": 537.94}, {"member": "Mo(CO)6", "note": "", "r²SCAN": 539.74, "HSE06": 539.72, "PBEsol": 539.7}], "agreement": {"margin": 0.1, "all methods": {"on_each_member's_sign": {"agree": 3, "disagree": 0}, "on_each_pair's_order": {"agree": 2, "disagree": 0, "too_close_to_tell": 1}}, "HSE06 against r²SCAN": {"on_each_member's_sign": {"agree": 3, "disagree": 0}, "on_each_pair's_order": {"agree": 2, "disagree": 0, "too_close_to_tell": 1}, "mean_difference": 0.06, "mean_absolute_difference_as_percent_of_the_mean_size": 0.0, "mean_absolute_difference_in_changes_between_members_as_percent_of_their_mean_size": 10.3}, "PBEsol against r²SCAN": {"on_each_member's_sign": {"agree": 3, "disagree": 0}, "on_each_pair's_order": {"agree": 3, "disagree": 0}, "mean_difference": -0.0333, "mean_absolute_difference_as_percent_of_the_mean_size": 0.0, "mean_absolute_difference_in_changes_between_members_as_percent_of_their_mean_size": 3.4}}}, {"quantity": "Cl 2p3/2 binding energy from the clean face's vacuum level, in eV", "methods_and_checks": ["Plane-wave PAW DFT in VASP 6.6.1, as the difference of total energies with and without a core hole, corrected on a surface for the hole's periodic images. Each functional takes the same structure, which r²SCAN+rVV10 in our DFT code relaxed, mostly from a learned potential's proposal. Each element's binding energies are tied to one measured line, so the functionals' agreement on their size shows little, and it's their changes between members that test them. The runs have a frozen core, and on our test molecules r²SCAN's 2p shifts of Al, Si, P and S were on average 6 to 7% larger than all-electron PySCF's, by up to 0.6 eV, and some metals' were off by as large a share or more. A small shift whose initial- and final-state parts nearly cancel can be off by a larger one. A member with unlike atoms of an element gives the sort that its note names. Unless the quantity names an element, that atom can be of another element from one member to the next, as the one that binds comes first. Outside metals each face has its own zero, its vacuum level, so a change of binding energy between faces includes that of their potentials, and spectra wouldn't show it as it stands. Members can differ in their site and coverage, and their own records have the known errors."], "members": [{"member": "MoO2Cl2", "note": "2p3/2 of Cl in MoO2Cl2, bonded to Mo; its sort is unchecked against measurements", "r²SCAN": 206.11, "HSE06": 206.2, "PBEsol": 206.06}, {"member": "MoOCl4", "note": "2p3/2 of Cl in MoOCl4, bonded to Mo; its sort is unchecked against measurements", "r²SCAN": 204.63, "HSE06": 204.69, "PBEsol": 204.6}], "agreement": {"margin": 0.1, "all methods": {"on_each_member's_sign": {"agree": 2, "disagree": 0}, "on_each_pair's_order": {"agree": 1, "disagree": 0}}, "HSE06 against r²SCAN": {"on_each_member's_sign": {"agree": 2, "disagree": 0}, "on_each_pair's_order": {"agree": 1, "disagree": 0}, "mean_difference": 0.075, "mean_absolute_difference_as_percent_of_the_mean_size": 0.0, "mean_absolute_difference_in_changes_between_members_as_percent_of_their_mean_size": 2.0}, "PBEsol against r²SCAN": {"on_each_member's_sign": {"agree": 2, "disagree": 0}, "on_each_pair's_order": {"agree": 1, "disagree": 0}, "mean_difference": -0.04, "mean_absolute_difference_as_percent_of_the_mean_size": 0.0, "mean_absolute_difference_in_changes_between_members_as_percent_of_their_mean_size": 1.4}}}, {"quantity": "shift from the substrate's own line, of a surface atom that the species has changed, in eV", "methods_and_checks": ["Plane-wave PAW DFT in VASP 6.6.1, as the difference of total energies with and without a core hole, corrected on a surface for the hole's periodic images. Each functional takes the same structure, which r²SCAN+rVV10 in our DFT code relaxed, mostly from a learned potential's proposal. Each element's binding energies are tied to one measured line, so the functionals' agreement on their size shows little, and it's their changes between members that test them. The runs have a frozen core, and on our test molecules r²SCAN's 2p shifts of Al, Si, P and S were on average 6 to 7% larger than all-electron PySCF's, by up to 0.6 eV, and some metals' were off by as large a share or more. A small shift whose initial- and final-state parts nearly cancel can be off by a larger one. A member with unlike atoms of an element gives the sort that its note names. Unless the quantity names an element, that atom can be of another element from one member to the next, as the one that binds comes first. Outside metals each face has its own zero, its vacuum level, so a change of binding energy between faces includes that of their potentials, and spectra wouldn't show it as it stands. Members can differ in their site and coverage, and their own records have the known errors."], "members": [{"member": "MoO2Cl2", "note": "4f7/2 of surface Hf bonded to 3 O and 4 F, and to O of the species; its sort is unchecked against measurements", "r²SCAN": 0.92, "HSE06": 0.95, "PBEsol": 0.86}, {"member": "MoF6", "note": "4f7/2 of surface Hf bonded to 3 O and 4 F, and to F of the species; its sort is unchecked against measurements", "r²SCAN": 1.09, "HSE06": 1.14, "PBEsol": 1.03}, {"member": "Mo(CO)6", "note": "4f7/2 of surface Hf bonded to 3 O and 4 F, and to O of the species; its own record has a doubt; its sort is unchecked against measurements. Its energy was slow to settle, probably as electrons drifted into a level that the hole pulls down, so every functional's value may include some or all of that transfer.", "HSE06": 1.01, "PBEsol": 0.92}]}]}